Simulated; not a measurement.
{"formula": "Ni2P2O7", "space_group": "C2/m", "property": "electric field gradients and quadrupole couplings", "method": {"name": "r²SCAN+U (U = 2.4 eV on Ni)", "program": "our DFT code", "known_error": "In our tests on 74 crystals, none a known magnet or with a U, 83 quadrupole couplings lay typically 10% from the measured ones, but small ones can be far off, and in four salts with nearly degenerate d orbitals Fe's Mössbauer splittings were mostly 1.6 to 3 times too large."}, "notes": ["The gradients are for atoms at rest. Vzz is the tensor's principal value of largest size. A coupling is the size of eQVzz/h, for the isotope's tabulated quadrupole moment Q (Stone, IAEA, INDC(NDS)-0833, 2021). A site's number counts its element's sites in the structure's order.", "The gradient at Ni is less sure than the known error says. In our repeats of gradients over 0.3 × 10²¹ V/m² that passed our other checks, our DFT code's and VASP's sizes differed by over a quarter at 17 of 48 sites of Ni and 12 of 44 of Ir, against 4% of all others.", "The gradients are those of the magnetic state, whose order, uneven filling of the orbitals or slight distortion can give a site a gradient or an asymmetry that the structure's symmetry forbids. Where it makes a site's atoms differ, the largest is given. An NQR line leaves out the hyperfine field of that order, which would split it.", "The remaining notes are on the crystal's structure and ground state.", "A real form can lie above another if it is made at high pressure or temperature. DFT can also misrank two forms, as r²SCAN puts rutile above anatase, and hcp Co above bcc.", "In our tests on oxides of divalent Mn or Ni, the gap in r²SCAN with a U was mostly too narrow, by up to 1.8 eV.", "r²SCAN+U can choose the wrong magnetic order, or give one to a crystal that really has none."], "caution": "Some of these results are doubtful; see the notes after them.", "structure": {"cell": {"a": 6.434, "b": 8.254, "c": 4.472, "beta": 102.87}, "sites": [["Ni", "4g", 0, 0.3135, 0], ["P", "4i", 0.2206, 0, 0.4079], ["O", "2c", 0, 0, 0.5], ["O", "4i", 0.3796, 0, 0.7171], ["O", "8j", 0.2298, 0.154, 0.2234]], "relaxed_in": "r²SCAN+U (U = 2.4 eV on Ni)", "starting_structure": "a calculated one from the Materials Project"}, "values": {"sites": {"Ni": {"Vzz_1e21_V_per_m2": 4.26, "asymmetry": 0.15, "isotope": "61Ni", "quadrupole_coupling_size_MHz": 16.7, "highest_NQR_line_MHz": 8.37}, "P": {"Vzz_1e21_V_per_m2": 6.55, "asymmetry": 0.01}, "O1": {"Vzz_1e21_V_per_m2": 15.5, "asymmetry": 0.08, "Vzz_axis": "towards a neighbouring P", "isotope": "17O", "quadrupole_coupling_size_MHz": 9.58, "highest_NQR_line_MHz": 2.87}, "O2": {"Vzz_1e21_V_per_m2": 9.82, "asymmetry": 0.71, "Vzz_axis": "towards a neighbouring P", "isotope": "17O", "quadrupole_coupling_size_MHz": 6.08, "highest_NQR_line_MHz": 1.69}, "O3": {"Vzz_1e21_V_per_m2": 9.21, "asymmetry": 0.8, "Vzz_axis": "towards a neighbouring P", "isotope": "17O", "quadrupole_coupling_size_MHz": 5.7, "highest_NQR_line_MHz": 1.56}}}, "ground_state": {"method": "r²SCAN+U", "program": "our DFT code", "energy_above_hull_meV_per_atom": 10, "magnetic_order": "antiferromagnetic"}, "notes_on_the_results": {"notes": ["By Löwdin's projections, O1's p orbital along the axis of Vzz holds 1.50 electrons, and the two across it 1.85 each on average; O2's p orbital along the axis of Vzz holds 1.58 electrons, and the two across it 1.81 each on average; O3's p orbital along the axis of Vzz holds 1.57 electrons, and the two across it 1.80 each on average. These counts move charge from anions to cations, so they compare only between sites with like neighbours, and to about 0.03 electron. In our tests such counts followed large changes of a gradient, but not always those of about 10%.", "Where the asymmetry is near 1, Vzz's sign and axis say little.", "The remaining notes are on the crystal's structure and ground state.", "The crystal lies 10 meV per atom above another structure of this formula, a measured one (COD 1007247) in space group P2_1/c."]}, "run_times": {"this_property": ["Our DFT code, r²SCAN+U single point with electric field gradients (22 atoms, 180 k-points, spin-polarised): 21 s on 16 vCPUs (AMD EPYC).", "Our DFT code, r²SCAN+U single point (22 atoms, 180 k-points, spin-polarised): 28 s on 16 vCPUs (AMD EPYC).", "Together these used 13 vCPU-minutes."]}}